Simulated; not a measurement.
{"formula": "SrPt2SnSi", "space_group": "P4/nmm", "property": "band gap", "method": {"name": "HSE06, without phonons or spin–orbit coupling", "program": "dft", "known_error": "In our tests HSE06 closed several narrow gaps, of up to 0.3 eV, and an optical one of 0.75 eV. A zero can also be false where the real crystal has a lower symmetry."}, "structure": {"origin_choice": 2, "cell": {"a": 4.451, "c": 10.327}, "sites": [["Sr", "2c", 0.25, 0.25, 0.2369], ["Pt", "2a", 0.75, 0.25, 0], ["Pt", "2c", 0.25, 0.25, 0.6601], ["Sn", "2b", 0.75, 0.25, 0.5], ["Si", "2c", 0.25, 0.25, 0.89]], "relaxed_in": "r²SCAN", "starting_structure": "a calculated one from the Open Quantum Materials Database"}, "values": {"band_gap_eV": 0.0, "band_gap_with_spin_orbit_eV": null}, "ground_state": {"method": "r²SCAN", "program": "dft", "energy_above_hull_meV_per_atom": 4, "band_gap_eV": 0.0, "band_gap_with_spin_orbit_eV": 0.0, "magnetic_order": "none"}, "notes_on_the_results": {"notes": ["HSE06 with spin–orbit coupling wasn't run, since so plain a metal would have no gap with it either."]}, "run_times": {"this_property": ["HSE06 single point with band energies (10 atoms, 72 k-points, bands at 6 k-points): 25 s on 16 vCPUs (AMD EPYC)."]}}